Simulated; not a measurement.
{"formula": "Al3B28", "space_group": "P1", "property": "band gap", "method": {"name": "HSE06, without phonons or spin–orbit coupling", "program": "dft", "known_error": "In our tests HSE06 closed several narrow gaps, of up to 0.3 eV, and an optical one of 0.75 eV. A zero can also be false where the real crystal has a lower symmetry."}, "caution": "The crystal's structure or ground state is in some doubt; see the notes after the results.", "structure": {"cell": {"a": 7.144, "b": 7.175, "c": 10.948, "alpha": 102.39, "beta": 101.41, "gamma": 111.56}, "sites": [["Al", "1a", 0, 0, 0], ["Al", "1a", 0.0071, 0.2668, 0.2661], ["Al", "1a", 0.0446, 0.5649, 0.5247], ["Al", "1a", 0.3781, 0.325, 0.9504], ["Al", "1a", 0.417, 0.7403, 0.3386], ["Al", "1a", 0.6714, 0.3704, 0.6961], ["B", "1a", -0.0078, 0.4765, 0.6863], ["B", "1a", -0.0103, 0.7412, 0.096], ["B", "1a", -0.0096, 0.9741, 0.1846], ["B", "1a", -0.0004, 0.4998, 0.8486], ["B", "1a", 0.0557, 0.3247, 0.9269], ["B", "1a", 0.0547, 0.5702, 0.1744], ["B", "1a", 0.0592, 0.8248, 0.4281], ["B", "1a", 0.0616, 0.0885, 0.8358], ["B", "1a", 0.0614, 0.0725, 0.6764], ["B", "1a", 0.0614, 0.5906, 0.3375], ["B", "1a", 0.1122, 0.2454, 0.4693], ["B", "1a", 0.1159, 0.7522, 0.9663], ["B", "1a", 0.2176, 0.9757, 0.5956], ["B", "1a", 0.2203, 0.4814, 0.0953], ["B", "1a", 0.2537, -0.0097, 0.9329], ["B", "1a", 0.252, 0.0834, 0.4635], ["B", "1a", 0.2551, 0.2412, 0.6203], ["B", "1a", 0.252, 0.746, 0.1226], ["B", "1a", 0.2575, 0.5909, 0.9667], ["B", "1a", 0.2585, 0.4932, 0.4356], ["B", "1a", 0.2636, 0.1523, 0.218], ["B", "1a", 0.2638, 0.6538, 0.7227], ["B", "1a", 0.3833, 0.8927, 0.6786], ["B", "1a", 0.3885, 0.3955, 0.1797], ["B", "1a", 0.3975, 0.9034, 0.8453], ["B", "1a", 0.4003, 0.3964, 0.3464], ["B", "1a", 0.3984, 0.1505, 0.0989], ["B", "1a", 0.402, 0.6559, 0.5993], ["B", "1a", 0.4213, 0.1634, 0.3721], ["B", "1a", 0.4244, 0.5108, 0.714], ["B", "1a", 0.422, 0.0076, 0.216], ["B", "1a", 0.4272, 0.6642, 0.8719], ["B", "1a", 0.6242, 0.0561, 0.806], ["B", "1a", 0.6274, 0.5558, 0.3089], ["B", "1a", 0.6245, 0.903, 0.6497], ["B", "1a", 0.6266, 0.3989, 0.1521], ["B", "1a", 0.6472, 0.9134, 0.925], ["B", "1a", 0.6472, 0.1607, 0.177], ["B", "1a", 0.6499, 0.4083, 0.4269], ["B", "1a", 0.6539, 0.6726, 0.676], ["B", "1a", 0.6601, 0.1678, 0.345], ["B", "1a", 0.6672, 0.6762, 0.8433], ["B", "1a", 0.7829, 0.4103, 0.3057], ["B", "1a", 0.7868, 0.9178, 0.8015], ["B", "1a", 0.7922, 0.0753, 0.0857], ["B", "1a", 0.7917, 0.4759, 0.0545], ["B", "1a", 0.7957, 0.8213, 0.4027], ["B", "1a", 0.7947, 0.5767, 0.5876], ["B", "1a", 0.7968, 0.98, 0.5596], ["B", "1a", 0.7974, 0.3219, 0.8995], ["B", "1a", 0.8275, 0.0852, 0.4279], ["B", "1a", 0.8342, 0.5901, 0.9268], ["B", "1a", 0.9345, 0.8186, 0.5573], ["B", "1a", 0.9379, 0.3167, 0.0556], ["B", "1a", 0.9858, -0.0107, 0.346], ["B", "1a", 0.9874, 0.2407, 0.5953]], "relaxed_in": "r²SCAN", "starting_structure": "a guess, made by putting other elements into another crystal's structure, and relaxing or resizing it with learned potentials"}, "values": {"band_gap_eV": 0.0}, "ground_state": {"method": "r²SCAN", "program": "dft", "energy_above_hull_meV_per_atom": 0, "band_gap_eV": 0.0, "magnetic_order": "none"}, "notes_on_the_results": {"notes": ["The bands touch, cross or nearly do, so any gap is under 0.05 eV.", "The band edges aren't followed once the gap has closed, so how far the bands overlap or have crossed is unknown.", "The remaining notes are on the crystal's structure and ground state.", "The crystal's relaxation moved far from the starting structure.", "The ground state's bands, in r²SCAN, touch or overlap only slightly, and that functional can close a real gap."]}, "run_times": {"this_property": ["HSE06 single point with band energies (62 atoms, 36 k-points, bands at 9 k-points): 14 min on 32 vCPUs (Intel Xeon)."]}}